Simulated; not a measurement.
{"formula": "CeNiZn", "space_group": "P-62m", "property": "orbital make-up of the electronic states", "method": {"name": "r²SCAN, with Löwdin's projections of the states", "program": "our DFT code", "known_error": "In our tests on 61 crystals, our DFT code and VASP agreed within 0.05 eV on a centre and 1 point on a share nine times in ten, but another choice of orbitals often changes a share by 10 to 60% of itself, and typically moves a centre by 0.1 eV, or by 0.3 for an early metal's d and 0.7 for a metal's p."}, "notes": ["Our DFT code projects the states on free atoms' orbitals, made orthogonal by Löwdin's method, and our own script averages over energy, so counts and shares are approximate.", "A shell's centre is the mean energy of the middle 80% of its filled states, over all its element's atoms, and its marks are the means around their 10% and 90% points. Its count includes its share of the bonds, so a formally empty shell has one too.", "In our tests against measurement (in arXiv:1505.05245 and arXiv:2007.11150), r²SCAN put the d states of Zn and Cd 1.6 to 3.2 eV too high.", "Energies are from the Fermi level, and states are counted down to −12 eV, or −17 for Ce 5d and Zn 3d. A shell may have gaps between its marks, so its centre is a mean and needn't be a level. Weight in a distant band can pull a mark far out, and the centre too.", "Densities of states are of both spins, and are converged to about 5%, except beside narrow peaks and in dips. Those at the Fermi level are averaged over about 0.1 eV, so beside a steep edge they take in its tail.", "The rest of the states lies in shells that aren't named, such as most elements' outer s, or in no orbital, as between the atoms. Most metals' empty p shells aren't projected on, so their neighbours' counts and shares take in part of that weight.", "The d shell of Ce is wide enough to take in part of the neighbours' states, so its weight in the filled states and at the Fermi level can be too high.", "These states are calculated without spin–orbit coupling, which would split Ce 4f.", "The remaining notes are on the crystal's structure and ground state.", "r²SCAN leaves the 4f electron of trivalent Ce at the Fermi level, which can make an insulator a metal. A partly filled 4f shell has several states in r²SCAN, and a calculation can end in one that is up to 0.1 eV per atom above the lowest."], "caution": "The crystal's structure or ground state is in some doubt; see the notes after the results.", "values": {"filled_shells": {"Ce 5d": {"electrons_per_atom": 2.9, "centre_eV": -2.24, "lower_mark_eV": -4.9, "upper_mark_eV": -0.3}, "Ce 4f": {"electrons_per_atom": 1.1, "centre_eV": -0.69, "lower_mark_eV": -2.3, "upper_mark_eV": -0.1}, "Ni 3d": {"electrons_per_atom": 8.9, "centre_eV": -2.06, "lower_mark_eV": -2.8, "upper_mark_eV": -1.3}, "Zn 3d": {"electrons_per_atom": 9.9, "centre_eV": -7.16, "lower_mark_eV": -7.4, "upper_mark_eV": -7.0}}, "states_at_the_fermi_level_per_eV_per_atom": 1.06, "mean_states_per_eV_per_atom_in_ranges_from_the_fermi_level": {"−1.5 to 0 eV": 0.85, "−0.3 to 0 eV": 1.09, "0 to 0.3 eV": 1.38, "0 to 1.5 eV": 3.41}, "shares_at_the_fermi_level_percent": {"Ce 4f": 56, "Ce 5d": 22, "Ni 3d": 7, "the rest": 15}, "states_at_the_fermi_level_per_eV_per_atom_of_its_element": {"Ce 5d": 0.68, "Ce 4f": 1.78, "Ni 3d": 0.22, "Zn 3d": 0.012}}, "structure": {"cell": {"a": 6.994, "c": 3.826}, "sites": [["Ce", "3f", 0.4177, 0, 0], ["Ni", "1a", 0, 0, 0], ["Ni", "2d", "1/3", "2/3", 0.5], ["Zn", "3g", 0.7676, 0, 0.5]], "relaxed_in": "r²SCAN", "starting_structure": "a calculated one from the Materials Project"}, "ground_state": {"method": "r²SCAN", "program": "our DFT code", "energy_above_hull_meV_per_atom": 27, "magnetic_order": "ferromagnetic"}, "notes_on_the_results": {"notes": ["Within 1.5 eV of the Fermi level the density of states, per eV and atom and averaged over about 0.1 eV, is highest (6.56) at +0.70 eV. It stays above half of that from +0.33 to +1.03 eV. Within 1.5 eV of the Fermi level it is lowest (0.41) at −0.90 eV.", "The remaining notes are on the crystal's structure and ground state.", "DFT often gives a metal weak moments that the real one lacks, so this one's may not be real."]}, "run_times": {"this_property": ["Our DFT code, r²SCAN single point with density of states (9 atoms, 324 k-points, 2,057-point k-mesh for the density of states, spin-polarised): 66 s on 16 vCPUs (AMD EPYC)."]}}